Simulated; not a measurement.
{"material": "amorphous SiO₂/largely crystalline HfO₂ with an oxide layer of 50% B and 50% Zr", "family": "dipole layers between amorphous silica and largely crystalline hafnia", "design": {"dopant": "B", "codopant": "Zr", "share": 50}, "added_cations_1e14_per_cm2": {"B": 3.63, "Zr": 3.63}, "method": "Learned potentials made this structure. NEP89 quenched the two films, and PET-MAD relaxed them, and then, with every mass set to 25 u, melted the middle of the stack at 5000 K, held it at 3200 K for 4.5 ps, cooled it to 1400 K in 9 ps and then to 100 K, and relaxed it. r²SCAN at 500 eV (PAW, Γ point, dipole correction) then relaxed it for up to 12 steps, towards 0.12 eV/Å. Atoms tagged 0 stayed where the potentials put them, and those tagged 2 moved as one body. The undoped stacks' and crystalline oxides' values were calculated beforehand in the DFT code, with the same PAW files. A threshold shift is the vacuum step of a blank, which is the same stack with a layer of HfO₂, less this stack's.", "check_against_measurements": "This method missed its check: for six elements, differences between mean shifts were 0.32 V off, where 0.25 was allowed and predicting no change gives 0.44. That supports a large change's direction, and not its size. The other quantities are unchecked. No measured shift was compared for B. No measured shift was compared for Zr.", "limits": "There is no silicon channel, gate metal or fixed charge, and the layer was put at the interface by hand. The potentials have no explicit long-range electrostatics. PET-MAD's energies favour large dipoles more than r²SCAN's do, so it probably exaggerates differences between layers. The slab's free faces can set its gap. The melt's height is fixed by an assumed volume for each oxide, which the added thickness mostly repeats.", "note": "This is one small glass. Its step scatters from glass to glass by 0.6 to 1.2 V, depending on the layer, so only the mean of many is a prediction. A state's shares are as the DFT code divides it among the atoms, and another division would give other shares.", "zero_of_the_shifts": "The blank only adds HfO₂ to HfO₂, which should shift nothing, yet its vacuum step lies 0.26 ± 0.05 V from that of the stack with no layer, for an unknown cause. So the zero of these shifts is unsure by about that much, and those from the blank were mostly more negative than the measured ones. This layer's mean shift is negative from the blank and positive from the stack with no layer, so the calculation doesn't show which way it moves a threshold.", "threshold_shift_of_all_cells_V": {"mean": -0.126, "standard_error": 0.064, "cells": 127, "mean_from_the_stack_with_no_layer": 0.138}, "r2SCAN": {"vacuum_step_hafnia_less_silica_eV": -0.538, "slab_gap_eV": 3.894, "highest_filled_state_shares": {"O": 0.95, "Si": 0.0, "Hf": 0.05, "Zr": 0.0, "B": 0.0}, "lowest_empty_state_shares": {"O": 0.35, "Si": 0.01, "Hf": 0.13, "Zr": 0.5, "B": 0.02}, "threshold_shift_V": -0.831, "largest_force_left_eV_per_angstrom": 0.081, "dopants": {"B": {"effective_coordination_number": 3.14, "oxygen_bond_angstrom": 1.397, "share_of_its_oxygens_on_Si": 0.17, "share_of_its_oxygens_on_Hf": 0.75}, "Zr": {"effective_coordination_number": 4.39, "oxygen_bond_angstrom": 2.023, "share_of_its_oxygens_on_Si": 0.41, "share_of_its_oxygens_on_Hf": 0.47}}, "Si_O_Si_bridges": 44, "oxygens_on_one_Si": 9, "O_O_bonds": 0}, "structure_from_the_learned_potentials": {"cell_angstrom": [10.5, 10.5, 29.0], "elements": "O O Si O O O O Si Si O O Si O O O Si O O Si Si Si O O Si O O O Si O O Si Si O O O O O Si Si O O O Si Si O O Si O O Si O O O O O O O O O Si O Si Si O O O O Si Si O O Si Hf O O O Hf Hf O O O Hf O Hf O Hf Hf O O Hf Hf O O O O Hf O O O O Hf Hf O Hf Hf O O O O O O O O O Hf Hf Hf Hf O O O O O Hf O O Hf O O O O Hf O O O Hf Hf O O O Hf O O O O O O Zr Zr O O O O O B Zr O B O O O O B O B Zr", "tags": "1000101110101100011011011111001100111011010100010001010111100101000010001122121211112122222221222112121221121122111212221221111111121222112212211111111111111111111111", "positions_angstrom": [[9.778, 2.678, 10.656], [0.514, 7.755, 8.107], [7.578, 5.099, 6.146], [5.448, 2.96, 7.5], [9.914, 0.072, 11.36], [6.96, 9.418, 5.928], [8.11, 9.539, 9.998], [9.473, 3.344, 12.114], [2.671, 0.529, 9.554], [1.35, 4.02, 5.561], [7.53, 9.525, 12.471], [0.034, 3.964, 6.546], [1.27, 1.288, 9.812], [10.306, 4.974, 15.796], [3.249, 5.728, 5.791], [6.077, 6.374, 8.399], [7.47, 6.648, 5.572], [9.904, 6.171, 9.872], [10.2, 1.189, 10.148], [3.808, 7.034, 6.556], [6.543, 2.389, 12.046], [10.477, 2.696, 13.21], [5.039, 7.69, 5.727], [8.947, 0.804, 16.964], [1.129, 6.301, 11.945], [8.566, 1.334, 15.364], [5.724, 9.389, 10.536], [5.035, 4.887, 10.786], [6.71, 7.757, 7.832], [0.316, 5.029, 7.737], [6.76, 10.472, 9.837], [3.226, 9.473, 12.094], [4.504, 6.445, 7.93], [2.979, 3.756, 7.632], [5.946, 1.622, 13.327], [3.255, 0.144, 10.997], [9.393, 4.993, 12.108], [4.164, 3.02, 8.457], [10.071, 6.345, 11.47], [9.284, 9.663, 16.873], [4.05, 3.232, 5.309], [2.011, 6.201, 9.532], [5.555, 2.891, 5.893], [8.821, 9.33, 11.444], [9.461, 0.794, 8.74], [3.743, 1.508, 8.865], [9.966, 0.881, 7.21], [6.219, 7.282, 12.425], [0.534, 10.145, 6.897], [2.902, 4.169, 6.041], [2.411, 9.718, 8.637], [5.999, 5.944, 9.972], [6.595, 4.036, 5.381], [4.389, 3.841, 9.779], [0.008, 2.388, 6.933], [0.088, 1.329, 16.634], [5.852, 3.902, 11.813], [3.779, 5.662, 11.482], [2.884, 8.1, 11.306], [0.559, 6.25, 8.748], [9.084, 4.483, 5.98], [6.048, 8.863, 12.07], [1.488, 8.949, 7.551], [6.668, 1.389, 10.723], [8.576, 0.774, 6.4], [6.12, 1.372, 5.718], [6.996, 5.216, 7.681], [7.029, 0.372, 6.654], [2.483, 6.555, 11.058], [2.605, 8.134, 6.665], [6.599, 0.377, 8.279], [6.583, 7.89, 6.208], [9.158, 8.432, 15.273], [4.525, 8.925, 18.227], [6.466, 5.684, 23.683], [1.547, 0.436, 21.877], [5.926, 4.362, 19.8], [2.658, 9.183, 22.159], [7.265, 0.837, 17.281], [9.324, 3.935, 21.679], [9.15, 0.962, 18.67], [4.596, 4.605, 16.743], [1.918, 1.233, 15.282], [9.347, 3.784, 19.51], [4.024, 2.186, 23.648], [3.713, 7.308, 19.418], [0.072, 0.433, 23.264], [4.077, 0.437, 21.683], [9.272, 2.186, 23.639], [2.661, 2.186, 22.168], [7.908, 5.684, 22.156], [9.271, 5.689, 23.635], [6.468, 9.179, 23.684], [2.825, 2.048, 20.108], [1.215, 2.184, 23.691], [5.323, 0.431, 23.268], [4.074, 3.933, 21.684], [2.79, 5.514, 19.992], [9.982, 9.76, 14.135], [6.793, 3.932, 21.876], [2.343, 3.643, 19.036], [5.321, 7.431, 23.262], [6.532, 4.554, 17.714], [5.322, 3.932, 23.269], [7.91, 2.183, 22.161], [5.616, 6.257, 19.848], [2.025, 10.134, 17.006], [1.544, 3.934, 21.878], [1.883, 7.373, 18.218], [7.476, 9.284, 19.965], [9.322, 7.433, 21.672], [6.794, 0.433, 21.874], [2.535, 4.577, 16.997], [3.564, 8.089, 15.501], [0.478, 8.79, 18.055], [0.069, 3.934, 23.267], [5.259, 7.988, 16.655], [2.658, 5.686, 22.162], [1.214, 5.687, 23.685], [9.326, 0.438, 21.677], [9.623, 7.612, 18.817], [4.072, 7.432, 21.678], [6.467, 2.18, 23.688], [3.242, 0.33, 19.047], [7.518, 2.54, 19.995], [7.062, 7.524, 17.549], [6.987, 0.648, 19.309], [5.119, 0.926, 19.048], [5.334, 5.927, 15.295], [0.47, 4.743, 18.728], [2.812, 9.111, 20.049], [0.069, 7.434, 23.259], [0.21, 7.623, 16.259], [1.541, 7.434, 21.867], [4.024, 9.182, 23.634], [7.908, 9.183, 22.154], [7.726, 7.386, 19.321], [5.056, 10.371, 15.677], [6.792, 7.433, 21.866], [1.216, 9.181, 23.684], [1.021, 5.851, 17.145], [9.273, 9.185, 23.629], [4.022, 5.687, 23.639], [7.995, 5.352, 19.964], [8.925, 6.434, 14.467], [7.884, 4.826, 15.73], [2.268, 9.867, 13.318], [3.173, 9.906, 15.143], [6.296, 1.382, 15.311], [0.242, 2.323, 19.712], [2.31, 1.848, 17.698], [7.045, 8.163, 15.037], [8.013, 2.838, 12.551], [9.42, 7.833, 11.79], [10.426, 1.065, 19.281], [0.019, 1.163, 14.471], [4.379, 3.779, 18.667], [7.694, 4.307, 17.044], [8.678, 3.625, 17.636], [4.388, 6.451, 17.621], [4.701, 9.367, 12.853], [0.739, 0.001, 19.208], [1.61, 1.086, 16.728], [5.343, 2.956, 15.834], [9.136, 5.361, 15.334], [6.795, 6.447, 14.148]]}, "structure_after_r2SCAN": {"cell_angstrom": [10.5, 10.5, 29.0], "elements": "O O Si O O O O Si Si O O Si O O O Si O O Si Si Si O O Si O O O Si O O Si Si O O O O O Si Si O O O Si Si O O Si O O Si O O O O O O O O O Si O Si Si O O O O Si Si O O Si Hf O O O Hf Hf O O O Hf O Hf O Hf Hf O O Hf Hf O O O O Hf O O O O Hf Hf O Hf Hf O O O O O O O O O Hf Hf Hf Hf O O O O O Hf O O Hf O O O O Hf O O O Hf Hf O O O Hf O O O O O O Zr Zr O O O O O B Zr O B O O O O B O B Zr", "tags": "1000101110101100011011011111001100111011010100010001010111100101000010001122121211112122222221222112121221121122111212221221111111121222112212211111111111111111111111", "positions_angstrom": [[9.783, 2.75, 10.596], [0.514, 7.755, 8.107], [7.578, 5.099, 6.146], [5.448, 2.96, 7.5], [9.881, 0.152, 11.353], [6.96, 9.418, 5.928], [8.118, 9.557, 9.978], [9.443, 3.427, 12.049], [2.67, 0.53, 9.557], [1.35, 4.02, 5.561], [7.519, 9.533, 12.436], [0.034, 3.964, 6.546], [1.272, 1.303, 9.802], [10.068, 5.154, 15.724], [3.249, 5.728, 5.791], [6.077, 6.374, 8.399], [7.47, 6.648, 5.572], [9.895, 6.194, 9.856], [10.2, 1.241, 10.136], [3.808, 7.034, 6.556], [6.53, 2.402, 12.034], [10.472, 2.882, 13.159], [5.039, 7.69, 5.727], [8.671, 1.018, 16.963], [1.108, 6.291, 11.926], [8.286, 1.557, 15.372], [5.725, 9.387, 10.478], [5.037, 4.892, 10.783], [6.71, 7.757, 7.832], [0.316, 5.029, 7.737], [6.762, 10.483, 9.832], [3.225, 9.453, 12.083], [4.504, 6.445, 7.93], [2.979, 3.756, 7.632], [5.883, 1.692, 13.319], [3.253, 0.132, 10.989], [9.307, 5.066, 12.065], [4.164, 3.02, 8.457], [10.05, 6.391, 11.454], [9.024, 9.886, 16.886], [4.05, 3.232, 5.309], [2.008, 6.184, 9.524], [5.555, 2.891, 5.893], [8.825, 9.379, 11.428], [9.461, 0.794, 8.74], [3.743, 1.508, 8.865], [9.966, 0.881, 7.21], [6.2, 7.292, 12.336], [0.534, 10.145, 6.897], [2.902, 4.169, 6.041], [2.411, 9.718, 8.637], [5.993, 5.947, 9.964], [6.595, 4.036, 5.381], [4.398, 3.845, 9.77], [0.008, 2.388, 6.933], [-0.19, 1.565, 16.628], [5.865, 3.914, 11.79], [3.764, 5.641, 11.478], [2.886, 8.082, 11.283], [0.559, 6.25, 8.748], [9.084, 4.483, 5.98], [6.042, 8.871, 12.012], [1.488, 8.949, 7.551], [6.651, 1.389, 10.72], [8.576, 0.774, 6.4], [6.12, 1.372, 5.718], [6.996, 5.216, 7.681], [7.029, 0.372, 6.654], [2.472, 6.541, 11.054], [2.605, 8.134, 6.665], [6.599, 0.377, 8.279], [6.583, 7.89, 6.208], [8.913, 8.671, 15.278], [4.313, 9.138, 18.22], [6.141, 5.948, 23.611], [1.222, 0.7, 21.805], [5.644, 4.59, 19.727], [2.333, 9.447, 22.087], [6.968, 0.991, 17.251], [8.999, 4.199, 21.606], [8.833, 1.252, 18.647], [4.322, 4.83, 16.671], [1.617, 1.383, 15.247], [9.054, 4.02, 19.44], [3.699, 2.45, 23.575], [3.445, 7.544, 19.355], [-0.254, 0.697, 23.192], [3.752, 0.701, 21.611], [8.947, 2.45, 23.566], [2.336, 2.45, 22.096], [7.583, 5.948, 22.083], [8.946, 5.953, 23.562], [6.142, 9.443, 23.611], [2.529, 2.319, 20.043], [0.89, 2.448, 23.619], [4.998, 0.695, 23.196], [3.749, 4.197, 21.612], [2.494, 5.762, 19.928], [9.802, 9.982, 14.163], [6.468, 4.196, 21.804], [2.08, 3.922, 18.98], [4.996, 7.695, 23.189], [6.258, 4.779, 17.626], [4.997, 4.196, 23.197], [7.585, 2.447, 22.089], [5.337, 6.475, 19.807], [1.709, 10.334, 17.014], [1.219, 4.198, 21.806], [1.649, 7.572, 18.15], [7.206, 9.522, 19.906], [8.996, 7.697, 21.6], [6.469, 0.697, 21.802], [2.27, 4.827, 16.927], [3.258, 8.245, 15.549], [0.257, 9.007, 18.09], [-0.256, 4.198, 23.194], [5.006, 8.22, 16.625], [2.333, 5.95, 22.089], [0.889, 5.951, 23.613], [9.001, 0.702, 21.604], [9.372, 7.801, 18.775], [3.747, 7.696, 21.605], [6.142, 2.444, 23.615], [2.956, 0.603, 19.029], [7.199, 2.808, 19.924], [6.828, 7.726, 17.489], [6.696, 0.883, 19.291], [4.84, 1.178, 19.004], [5.064, 6.116, 15.229], [0.187, 4.965, 18.659], [2.462, 9.353, 19.95], [-0.256, 7.698, 23.186], [-0.06, 7.852, 16.253], [1.216, 7.698, 21.794], [3.699, 9.446, 23.562], [7.583, 9.447, 22.081], [7.473, 7.622, 19.267], [4.743, 10.509, 15.657], [6.467, 7.697, 21.794], [0.891, 9.445, 23.611], [0.747, 6.077, 17.089], [8.948, 9.449, 23.557], [3.697, 5.951, 23.567], [7.715, 5.594, 19.882], [8.724, 6.673, 14.431], [7.636, 5.066, 15.654], [2.217, 9.838, 13.261], [2.846, 10.042, 15.157], [6.002, 1.532, 15.336], [-0.072, 2.565, 19.736], [2.044, 2.061, 17.644], [6.794, 8.389, 14.995], [8.027, 2.807, 12.5], [9.474, 7.907, 11.748], [10.104, 1.32, 19.288], [-0.284, 1.417, 14.485], [4.096, 4.017, 18.595], [7.42, 4.533, 16.966], [8.404, 3.85, 17.555], [4.159, 6.662, 17.578], [4.706, 9.361, 12.802], [0.398, 0.249, 19.196], [1.319, 1.286, 16.708], [5.067, 3.132, 15.785], [8.915, 5.581, 15.271], [6.591, 6.627, 14.178]]}, "run_times": ["melt and quench of 2 cells with the learned potential PET-MAD, 64 runs (166 atoms): 2,030 to 6,661 s each on 4 vCPUs (AMD EPYC, Intel Xeon).", "r²SCAN relaxation, 127 runs (166 atoms): 93 to 760 s each on 16 vCPUs (AMD EPYC, Intel Xeon).", "HSE06 single point, 4 runs (166 atoms): 392 to 608 s each on 16 vCPUs (AMD EPYC)."]}